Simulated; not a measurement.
{"formula": "SrPt4Tl", "space_group": "F-43m", "property": "plasma frequency and Fermi velocity", "method": {"name": "r²SCAN", "program": "The DFT code and BoltzTraP2 26.3.1", "known_error": "In our tests on 28 metals, its plasma frequencies missed the measured ones by 13% in the median and were mostly too high, most of all in the magnets Fe and FeSn, at 1.7 and 2.6 times the measured."}, "notes": ["BoltzTraP2 interpolated the bands from 72 irreducible k-points. The sums over the Fermi surface are at 300 K, without spin–orbit coupling. The plasma frequency is Drude's, unscreened. All electrons are taken to have one mean free path λ, which isn't calculated. Correlations that make electrons heavier are left out."], "structure": {"cell": {"a": 7.729}, "sites": [["Sr", "4a", 0, 0, 0], ["Pt", "16e", 0.6245, 0.6245, 0.6245], ["Tl", "4c", 0.25, 0.25, 0.25]], "relaxed_in": "r²SCAN", "starting_structure": "a calculated one from the Alexandria database"}, "values": {"plasma_frequency_eV": 3.8, "rms_fermi_velocity_1e5_m_per_s": 6.05, "resistivity_times_mean_free_path_1e-16_ohm_m2": 21.0}, "ground_state": {"method": "r²SCAN", "program": "dft", "energy_above_hull_meV_per_atom": 0, "magnetic_order": "none"}, "notes_on_the_results": {"notes": ["On their own k-mesh, these sums have 0.29 states per eV and atom at the Fermi level."]}, "run_times": {"this_property": ["r²SCAN single point with band energies, 3 runs (6 atoms, 7×7×7 k-mesh): from 5 s (bands at 35 k-points) to 18 s (bands at 320 k-points) on 4 vCPUs (AMD EPYC), summing to 30 s.", "BoltzTraP2, band interpolation and Boltzmann transport, 2 runs (6 atoms, 5 bands): 6 s (35 irreducible k-points) and 6 s (72 irreducible k-points) on 4 vCPUs (Intel Xeon).", "Together these used 2.8 vCPU-minutes."]}}